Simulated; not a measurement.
{"formula": "Ba7Bi4O", "space_group": "C2/m", "property": "relaxed structure and formation energy", "method": {"name": "r²SCAN+rVV10", "program": "our DFT code", "known_error": "On compounds with a large volume per atom in our tests, it missed measured formation enthalpies by 0.06 eV per atom and volumes by 1.7% on average. Its competing phases and elements may have used one too. Put on one zero, their energies agreed within 0.13 meV per atom in nine of ten, but about one magnetic run in fifty ended in another state."}, "notes": ["A learned potential took the relaxation's first steps, and DFT finished it. No distortion of lower symmetry was looked for, except any that an order of spins or orbitals brings, so the crystal may be unstable against one.", "The values with spin–orbit coupling rest on a further run, with no atom moved. All the others leave it out. In our tests on six compounds, our DFT code and VASP differed by 0.01 eV per atom on average in the coupling's effect on the formation energy.", "The hull is built from a list of measured and predicted phases of these elements, in the same method. Most of those were relaxed by a learned potential and then loosely by DFT, which in a few left the potential's cell as it was.", "Without spin–orbit coupling, which lowers free atoms of Tl, Pb, Bi and Po, the cohesive energy is too high.", "A label such as Ba1 counts that element's sites, in the structure's order.", "The formation energy is relative to bcc Ba, rhombohedral Bi and O₂ molecules.", "Our list of phases has no other structure of this formula, so none was compared.", "Without spin–orbit coupling, the gap in r²SCAN+rVV10 of a compound of Pb, Bi or Po can be far wider than the real one, as it is in PbTe and Bi₂Te₃.", "With spin–orbit coupling a gap in r²SCAN+rVV10 is usually too narrow, so it needn't be nearer the real one than the gap without."], "values": {"formation_energy_eV_per_atom": -1.389, "energy_above_hull_meV_per_atom": 110, "cohesive_energy_eV_per_atom": 3.77, "band_gap_eV": 1.14, "gap_is_direct": false, "least_direct_gap_eV": 1.21, "density_g_per_cm3": 5.74, "volume_Å3_per_atom": 43.71, "magnetic_order": "none", "formation_energy_with_spin_orbit_eV_per_atom": -1.377, "band_gap_with_spin_orbit_eV": 0.92, "least_direct_gap_with_spin_orbit_eV": 0.98, "dimensions_of_bonding": 3, "is_polar": false, "nearest_neighbours_Å": {"Ba–O": 2.4, "Ba–Bi": 3.38}, "neighbours": {"Ba1": "2 O at 2.90 Å (180° apart), 4 Bi (2 at 3.63 and 2 at 3.76 Å) and 4 Ba at 3.77 Å", "Ba2": "5 Bi at 3.52 to 3.90 Å and 5 Ba (1 at 4.23, 2 at 4.26 and 2 at 4.49 Å)", "Ba3": "4 Bi (1 at 3.38, 2 at 3.49 and 1 at 3.67 Å) and 6 Ba at 4.05 to 4.49 Å", "Ba4": "1 O at 2.40 Å, 5 Bi (2 at 3.68, 2 at 3.87 and 1 at 4.26 Å) and 5 Ba (2 at 3.77, 1 at 4.23 and 2 at 4.26 Å)", "Bi1": "8 Ba at 3.49 to 3.90 Å [cube]", "Bi2": "8 Ba (7 at 3.38 to 3.68 and 1 at 4.26 Å)", "O": "4 Ba (2 at 2.40 and 2 at 2.90 Å, the nearest two 180° apart) [OBa₄ square, uneven bonds]"}, "lowest_mixture_of_other_formulas": [{"formula": "Ba4Bi2O", "space_group": "I4mm", "share_of_atoms": 0.583, "formation_energy_eV_per_atom": -1.729, "structure_is_from": "the Materials Project"}, {"formula": "Ba3Bi2", "space_group": "I-42d", "share_of_atoms": 0.417, "formation_energy_eV_per_atom": -1.177, "structure_is_by_analogy": true}], "energy_above_that_mixture_meV_per_atom": 110}, "structure": {"cell": {"a": 18.306, "b": 5.809, "c": 12.492, "beta": 127.83}, "sites": [["Ba", "2a", 0, 0, 0], ["Ba", "4i", 0.1411, 0, 0.5367], ["Ba", "4i", 0.2907, 0, 0.1395], ["Ba", "4i", 0.4318, 0, 0.7636], ["Bi", "4i", 0.0806, 0, 0.7864], ["Bi", "4i", 0.2215, 0, 0.3361], ["O", "2b", 0, 0.5, 0]], "relaxed_in": "r²SCAN+rVV10", "before_relaxation": {"source": "a calculated one from the Alexandria database", "space_group": "C2/m", "cell": {"a": 18.613, "b": 5.862, "c": 12.828, "beta": 128.15}, "sites": [["Ba", "2a", 0, 0, 0], ["Ba", "4i", 0.1407, 0, 0.5337], ["Ba", "4i", 0.2892, 0, 0.1425], ["Ba", "4i", 0.4337, 0, 0.7654], ["Bi", "4i", 0.0814, 0, 0.7878], ["Bi", "4i", 0.2208, 0, 0.3372], ["O", "2b", 0, 0.5, 0]]}}, "notes_on_the_results": {"notes": ["No moments survive from a start with parallel spins.", "The band gap is indirect, from a point near k = (0, 0.18, 0) to a point near k = (1, 0.2, 0). The least direct gap lies at Γ. Here k is in the reciprocal axes of the conventional cell."]}, "run_times": {"relaxation_and_ground_state": ["The learned potential PET-MAD, first guess at the structure, which DFT may not use (12 atoms): 12 s on 4 vCPUs (AMD EPYC).", "Our DFT code, r²SCAN+rVV10 single point, 2 runs (12 atoms, 24 k-points): 10 s and 20 s (spin-polarised) on 4 vCPUs (AMD EPYC).", "Our DFT code, r²SCAN+rVV10 relaxation, 2 runs (12 atoms): 12 s (81 k-points, 2 steps) and 20 s (24 k-points, 7 steps) on 16 vCPUs (AMD EPYC).", "Our DFT code, r²SCAN+rVV10 single point with band energies, 2 runs (12 atoms, 24 k-points): 8 s (bands at 23 k-points) and 12 s (bands at 66 k-points) on 16 vCPUs (AMD EPYC).", "Our DFT code, r²SCAN+rVV10+SOC single point with band energies, 2 runs (12 atoms, 24 k-points): 17 s (bands at 12 k-points) and 25 s (with a search for the band edges over many further k-points) on 16 vCPUs (AMD EPYC).", "Together these used 28 vCPU-minutes."]}}